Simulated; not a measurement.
{"formula": "SbO2", "space_group": "C2/c", "property": "spin–orbit splittings at the band edges", "method": {"name": "r²SCAN with spin–orbit coupling", "program": "dft", "known_error": "In our tests on 11 semiconductors with no atom heavier than tellurium, r²SCAN's split-off energies were typically 5% under the measured ones (in Carrier and Wei, arXiv:cond-mat/0403409), while its gaps are usually too narrow, and its spin splittings have had only one test against measurement (Sakano et al., arXiv:1205.3005)."}, "notes": ["The bands, and so the gap, were made self-consistent with spin–orbit coupling, with no atom moved.", "The crystal has an inversion, which with time reversal keeps every level twofold, so no band's spins are split.", "Coordinates of k are in the reciprocal axes of the conventional cell.", "The remaining notes are on the crystal's structure and ground state.", "The gap in r²SCAN is typically 20 to 30% too narrow, by our tests."], "values": {"r²SCAN_gap_without_the_coupling_eV": 2.82, "r²SCAN_gap_with_the_coupling_eV": 2.81, "valence_top_at": "near k = (0.18, 0, 0.1)", "conduction_bottom_at": "near k = (0.67, 0, 0.02)", "valence_spin_splitting_meV": 0, "valence_spin_splitting_coefficient_α_eV_Å": 0, "conduction_spin_splitting_meV": 0, "conduction_spin_splitting_coefficient_α_eV_Å": 0}, "measured": ["Measured on SbO2 (Pna21): band gap 3.26 eV (powder, UV-vis absorption at room temperature).", "Measured on Sb2O4 (phase not stated): optical gap 2.95 eV (UV spectroscopy)."], "structure": {"cell": {"a": 12.126, "b": 4.864, "c": 5.406, "beta": 104.22}, "sites": [["Sb", "4c", 0.25, 0.25, 0], ["Sb", "4e", 0, 0.2124, 0.25], ["O", "8f", 0.0938, 0.0876, 0.9657], ["O", "8f", 0.1924, 0.4484, 0.6761]], "relaxed_in": "r²SCAN", "starting_structure": "a measured one from the Crystallography Open Database"}, "ground_state": {"method": "r²SCAN", "program": "dft", "energy_above_hull_meV_per_atom": 0, "magnetic_order": "none"}, "notes_on_the_results": {"notes": ["Without the coupling, neither edge is a threefold level that lies clear of the other bands, so no split-off energy is given."]}, "run_times": {"this_property": ["r²SCAN+SOC single point with band energies (12 atoms, 60 k-points, with a search for the band edges): 3.0 min on 16 vCPUs (Intel Xeon)."]}}